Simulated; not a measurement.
{"series": "A radical breaks one of a surface atom's bonds (the etchant: X; the surface: Si(111), with one H on each top Si atom; the site: 1; the bond: to *Si (a back bond); the atom's end groups: X; the atom's bonds to the solid: 3; the atom that the radical attacks: the reacting one)", "what_changes": "the halogen X", "about": "These values are gathered from the members' own records, and the series may have further members that aren't given here. A pair of members is compared in the methods that have both. The methods disagree on it if two put it in opposite orders, each by more than any stated margin, and it's otherwise too close to tell if one is within that margin. Signs are counted likewise. A percentage is null where the mean size is within the margin. Agreement between methods doesn't show that they're right.", "quantities": [{"quantity": "the reaction energy, in eV", "methods_and_checks": ["Plane-wave PAW DFT on slabs in the DFT code, with no zero-point terms. A learned potential proposed the structures, r²SCAN+rVV10 converged them, and any other method is a single point on those. For five abstractions of H from silanes and germane by H or Br atoms in the gas, whose measured activation energies are 0.03 to 0.22 eV, r²SCAN+rVV10 and HSE06-D3(BJ) gave no barrier, and CCSD(T) on r²SCAN+rVV10's paths was 67% too low, so all missed our mark. The highest step of one atom's removal didn't predict the measured activation energies of eight whole etches of Si and SiO₂, and missed our mark. Three of those, all by halogens or their atoms, had a stage for which no path to a stable product was found, and the other five were off by 0.8 eV on average (about 80%). RPBE has no dispersion term, so can put a state that dispersion binds, as it does a large adsorbed molecule, far too high. The methods' agreement is therefore also counted without it."], "members": [{"member": "F", "note": "Its own record lists a doubt. One of its states has partly filled levels, and so no true spin state.", "r²SCAN+rVV10": -3.54, "HSE06-D3(BJ)": -3.29, "rev-vdW-DF2": -3.65, "RPBE": -3.12}, {"member": "Br", "note": "Its own record lists a doubt. One of its states has partly filled levels, and so no true spin state.", "r²SCAN+rVV10": -0.46, "HSE06-D3(BJ)": -0.45, "rev-vdW-DF2": -0.5, "RPBE": 0.08}], "agreement": {"margin": 0.03, "all methods but RPBE": {"on_each_member's_sign": {"agree": 2, "disagree": 0}, "on_each_pair's_order": {"agree": 1, "disagree": 0}}, "all methods": {"on_each_member's_sign": {"agree": 1, "disagree": 1}, "on_each_pair's_order": {"agree": 1, "disagree": 0}}, "HSE06-D3(BJ) against r²SCAN+rVV10": {"on_each_member's_sign": {"agree": 2, "disagree": 0}, "on_each_pair's_order": {"agree": 1, "disagree": 0}, "mean_difference": 0.13, "mean_absolute_difference_as_percent_of_the_mean_size": 6.5, "mean_absolute_difference_in_changes_between_members_as_percent_of_their_mean_size": 7.8}, "rev-vdW-DF2 against r²SCAN+rVV10": {"on_each_member's_sign": {"agree": 2, "disagree": 0}, "on_each_pair's_order": {"agree": 1, "disagree": 0}, "mean_difference": -0.075, "mean_absolute_difference_as_percent_of_the_mean_size": 3.7, "mean_absolute_difference_in_changes_between_members_as_percent_of_their_mean_size": 2.3}, "RPBE against r²SCAN+rVV10": {"on_each_member's_sign": {"agree": 1, "disagree": 1}, "on_each_pair's_order": {"agree": 1, "disagree": 0}, "mean_difference": 0.48, "mean_absolute_difference_as_percent_of_the_mean_size": 24.0, "mean_absolute_difference_in_changes_between_members_as_percent_of_their_mean_size": 3.9}}}, {"quantity": "the adsorption energy, in eV", "methods_and_checks": [{"for": ["Br"], "about": "Plane-wave PAW DFT on slabs in the DFT code, with no zero-point terms. A learned potential proposed the structures, r²SCAN+rVV10 converged them, and any other method is a single point on those. For five abstractions of H from silanes and germane by H or Br atoms in the gas, whose measured activation energies are 0.03 to 0.22 eV, r²SCAN+rVV10 and HSE06-D3(BJ) gave no barrier, and CCSD(T) on r²SCAN+rVV10's paths was 67% too low, so all missed our mark. The highest step of one atom's removal didn't predict the measured activation energies of eight whole etches of Si and SiO₂, and missed our mark. Three of those, all by halogens or their atoms, had a stage for which no path to a stable product was found, and the other five were off by 0.8 eV on average (about 80%). RPBE has no dispersion term, so can put a state that dispersion binds, as it does a large adsorbed molecule, far too high. The methods' agreement is therefore also counted without it."}, {"for": ["I"], "about": "Plane-wave PAW DFT on slabs in the DFT code, with no zero-point terms. A learned potential proposed the structures, r²SCAN+rVV10 converged them, and any other method is a single point on those. For five abstractions of H from silanes and germane by H or Br atoms in the gas, whose measured activation energies are 0.03 to 0.22 eV, r²SCAN+rVV10 and HSE06-D3(BJ) gave no barrier, and CCSD(T) on r²SCAN+rVV10's paths was 67% too low, so all missed our mark. The highest step of one atom's removal didn't predict the measured activation energies of eight whole etches of Si and SiO₂, and missed our mark. Three of those, all by halogens or their atoms, had a stage for which no path to a stable product was found, and the other five were off by 0.8 eV on average (about 80%). RPBE has no dispersion term, so can put a state that dispersion binds, as it does a large adsorbed molecule, far too high. The methods' agreement is therefore also counted without it. A value “on a cluster” is a hybrid's on the slab, corrected to the named method on a cluster that is cut from it, and so isn't independent of that hybrid's."}], "members": [{"member": "Br", "note": "Its own record lists a doubt. One of its states has partly filled levels, and so no true spin state. It rests on a state in which the gas has taken part of an electron from the slab with no covalent bond, which semilocal DFT probably puts too low.", "r²SCAN+rVV10": -0.47, "HSE06-D3(BJ)": -0.42, "rev-vdW-DF2": -0.6, "RPBE": -0.28}, {"member": "I", "note": "Its own record lists a doubt.", "r²SCAN+rVV10": -0.48, "CCSD(T) on a cluster": -0.32, "HSE06-D3(BJ)": -0.53, "rev-vdW-DF2": -0.55, "RPBE": -0.23, "ωB97M-V on a cluster": -0.35}], "agreement": {"margin": 0.03, "all methods but RPBE and CCSD(T) on a cluster and ωB97M-V on a cluster": {"on_each_member's_sign": {"agree": 2, "disagree": 0}, "on_each_pair's_order": {"agree": 0, "disagree": 1}}, "all methods": {"on_each_member's_sign": {"agree": 2, "disagree": 0}, "on_each_pair's_order": {"agree": 0, "disagree": 1}}, "HSE06-D3(BJ) against r²SCAN+rVV10": {"on_each_member's_sign": {"agree": 2, "disagree": 0}, "on_each_pair's_order": {"agree": 0, "disagree": 0, "too_close_to_tell": 1}, "mean_difference": 0.0, "mean_absolute_difference_as_percent_of_the_mean_size": 10.5, "mean_absolute_difference_in_changes_between_members_as_percent_of_their_mean_size": null}, "rev-vdW-DF2 against r²SCAN+rVV10": {"on_each_member's_sign": {"agree": 2, "disagree": 0}, "on_each_pair's_order": {"agree": 0, "disagree": 0, "too_close_to_tell": 1}, "mean_difference": -0.1, "mean_absolute_difference_as_percent_of_the_mean_size": 21.1, "mean_absolute_difference_in_changes_between_members_as_percent_of_their_mean_size": null}, "RPBE against r²SCAN+rVV10": {"on_each_member's_sign": {"agree": 2, "disagree": 0}, "on_each_pair's_order": {"agree": 0, "disagree": 0, "too_close_to_tell": 1}, "mean_difference": 0.22, "mean_absolute_difference_as_percent_of_the_mean_size": 46.3, "mean_absolute_difference_in_changes_between_members_as_percent_of_their_mean_size": null}}}]}